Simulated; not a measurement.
{"formula": "Na4Ni7(PO4)6", "space_group": "Cm", "property": "altermagnetism and spin splitting", "method": {"name": "r²SCAN+U (U = 2.4 eV on Ni)", "program": "dft", "known_error": "Its classing of a given order agreed with a second analysis for all 137 antiferromagnets in our tests, so it is as sure as the calculated order and structure."}, "notes": ["These values belong to the calculated collinear order, which may well not be the real one, and another order would have others.", "The remaining notes are on the crystal's structure and ground state.", "In our tests on oxides of divalent Mn or Ni, the gap in r²SCAN with a U was mostly too narrow, by up to 1.8 eV.", "r²SCAN+U can choose the wrong magnetic order, or give one to a crystal that really has none."], "values": {"is_altermagnet": false, "largest_spin_moment_within_a_sphere_μB": 1.72}, "structure": {"cell": {"a": 10.624, "b": 13.968, "c": 6.443, "beta": 104.84}, "sites": [["Na", "2a", 0, 0, 0], ["Na", "2a", 0.3472, 0, 0.0617], ["Na", "4b", 0.1604, 0.3747, -0.0024], ["Ni", "2a", 0.2733, 0, 0.5393], ["Ni", "4b", 0.1034, 0.188, 0.7202], ["Ni", "4b", 0.2728, 0.3752, 0.5374], ["Ni", "4b", 0.4435, 0.194, 0.357], ["P", "2a", 0.5821, 0, 0.5739], ["P", "2a", 0.9605, 0, 0.4966], ["P", "4b", 0.1799, 0.1887, 0.2587], ["P", "4b", 0.3663, 0.1922, 0.8217], ["O", "2a", 0.0698, 0, 0.3873], ["O", "2a", 0.4744, 0, 0.6875], ["O", "2a", 0.7186, 0, 0.7384], ["O", "2a", 0.8211, 0, 0.3436], ["O", "4b", 0.0815, 0.41, 0.4312], ["O", "4b", 0.0851, 0.2029, 0.4005], ["O", "4b", 0.1048, 0.1696, 0.0294], ["O", "4b", 0.2691, 0.1072, 0.7514], ["O", "4b", 0.2695, 0.2804, 0.2884], ["O", "4b", 0.2732, 0.2813, 0.79], ["O", "4b", 0.2813, 0.1063, 0.3286], ["O", "4b", 0.4438, 0.1698, 0.0492], ["O", "4b", 0.4631, 0.2065, 0.6823], ["O", "4b", 0.463, 0.4116, 0.6464]], "relaxed_in": "r²SCAN+U (U = 2.4 eV on Ni)", "starting_structure": "a measured one from the Crystallography Open Database"}, "ground_state": {"method": "r²SCAN+U", "program": "dft", "energy_above_hull_meV_per_atom": 2, "magnetic_order": "antiferromagnetic"}, "notes_on_the_results": {"notes": ["In the calculated order, spins are parallel out to 3.53 Å, and opposed in all of the Ni1–Ni2 pairs at 3.55 Å and in all of the Ni1–Ni4 pairs at 3.62 Å. An element's sites are numbered as they come in the structure. The real crystal's pattern can be another.", "It isn't an altermagnet, since a translation takes one spin's atoms to the other's, which makes the two spins' bands the same at every k-point. None of the orders that were searched is one."]}}